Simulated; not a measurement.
{"formula": "Sr2ZnN2", "space_group": "I4/mmm", "property": "point defect", "of": {"defect": "Al on Zn's site"}, "method": {"name": "HSE06 supercell at one k-point, with the atoms held where r²SCAN left them after a search in PBEsol, and corrected for its size", "program": "VASP 6.6.1, with our DFT code for the band gap and the permittivities, and pydefect 0.10.1 for the correction", "known_error": "Twenty donors' levels were 0.13 eV from measured ones on average, but the eight deeper than 0.1 eV were 0.3 off and the worst 1.2."}, "notes": ["Charges from +1 to −1 were calculated, in a supercell of 60 atoms whose images lie 10.9 Å apart. There, at one mean-value k-point, away from Γ, VASP relaxed eight defect structures with PBEsol, and then, with r²SCAN, the best at each charge that the defect held. A relaxation stops, often at its first step in the second functional, once it is predicted to gain under 4 meV more in the first or 8 meV in the second, and that gain is counted. One that runs out of steps may have up to 50 meV left. The size correction (after Kumagai and Oba) uses a static permittivity of 15.4.", "Only the nearest neighbours are listed, so longer bonds may be left out.", "The remaining notes are on the crystal's structure and ground state.", "The gap in r²SCAN is typically 20 to 30% too narrow, by our tests."], "caution": "Some of these results are doubtful; see the notes after them.", "values": {"host_band_gap_eV": 1.67, "stable_charges": [1, 0, -1], "transition_levels": [{"charges": "+1/0", "above_valence_band_eV": 1.03, "below_conduction_band_eV": 0.64}, {"charges": "0/-1", "above_valence_band_eV": 1.61, "below_conduction_band_eV": 0.06}]}, "structure": {"cell": {"a": 3.853, "c": 12.773}, "sites": [["Sr", "4e", 0, 0, 0.3415], ["Zn", "2a", 0, 0, 0], ["N", "4e", 0, 0, 0.1425]], "relaxed_in": "r²SCAN", "starting_structure": "a measured one from the Crystallography Open Database"}, "ground_state": {"method": "r²SCAN", "program": "our DFT code", "energy_above_hull_meV_per_atom": 0, "magnetic_order": "none"}, "notes_on_the_results": {"notes": ["VASP then ran HSE06 on three of the defect's structures and on the perfect cell, with the atoms held. Those are the states that were stable in r²SCAN or might become so, and the hybrid hasn't tested any other charge. The valence-band top is the perfect cell's highest level, moved by r²SCAN's step from its k-point to the true top, and the gap of 1.7 eV is HSE06's by our DFT code.", "As the Fermi level rises through the gap, the defect's charge goes from +1 to 0, then −1. (+1/0) lies 1.03 eV above the valence-band top and 0.64 eV below the conduction-band bottom. (0/−1) lies 1.61 eV above the valence-band top and 0.06 eV below the conduction-band bottom.", "Counting from the valence-band top, the study from r²SCAN's energies, in the same gap, has (+1/0) at 1.05 eV.", "At a charge of +1, it has 2 N at 1.73 Å, where Zn had 2 N at 1.82 Å. At a charge of 0, with one unpaired electron and 53% of the atoms' spin on two N and one Al, it has 2 N at 1.78 Å, where Zn had 2 N at 1.82 Å, and lies 0.3 Å off the site. At a charge of −1, it has 2 N at 1.81 Å, where Zn had 2 N at 1.82 Å, and lies 0.4 Å off the site.", "Not every starting structure settled in the search for a distortion that traps an electron at a charge of +1, so a lower state at a charge of 0 may have been missed.", "The level (0/−1) lies so near the conduction-band bottom that the charge −1 may not be stable."]}, "run_times": {"this_property": ["Our DFT code, r²SCAN single point (5 atoms, 100 k-points): 5 s on 4 vCPUs (AMD EPYC).", "Our DFT code, HSE06 single point with band energies (5 atoms, 147 k-points, bands at 3 k-points): 39 s on 16 vCPUs (AMD EPYC).", "Our DFT code, r²SCAN single point with band energies (5 atoms, 243 k-points, bands at 4 k-points): 7 s on 4 vCPUs (AMD EPYC).", "Our DFT code, r²SCAN DFPT Γ-point phonons, permittivity and Born charges with their ground state (5 atoms, 243 k-points, further k-points of its own for the field's response): 18 s on 16 vCPUs (AMD EPYC).", "pydefect, finite-size charge corrections, 16 runs: 2 to 4 s each on 4 vCPUs, summing to 37 s.", "Its runs, timed or not, include those on the perfect crystal, and the semilocal search for the defect's structures."]}}